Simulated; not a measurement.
{"property": "XPS core-level shifts at a defect", "host": "wurtzite ZnO", "formula": "ZnO", "space_group": "P6_3mc", "defect": "Si on a site of Zn next to a vacancy of Zn", "symbol": "Si_Zn–v_Zn(0)", "charge": 0, "series": ["Core-level shifts of Si in wurtzite ZnO", "Core-level shifts of the host's atoms around a guest on a site of Zn next to a vacancy of Zn in wurtzite ZnO"], "method": "Every value is calculated by DFT, and not measured, in the plane-wave PAW program VASP 6.6.1. The cell has 140 sites, on a lattice from r²SCAN in our DFT code, with one mean-value k-point, a cutoff of 410 eV, a finer grid for the density than usual and the PAW files O, Si_GW and Zn. The start is the lowest state of this charge in an earlier search of many sites, shapes and spins, in r²SCAN and HSE06. Its relaxation is in the meta-GGA r²SCAN, as a closed shell. That state's bonds, charges and core levels are used to choose at most three atoms, within 5.5 Å of the defect. On that structure, r²SCAN, the screened hybrid HSE06 and the GGA PBEsol give each one's binding energy as the difference of two total energies (ΔSCF), without and with a whole core hole. Its electron leaves the cell, the valence electrons relax, and the atoms and the other core electrons are held. The hole has no spin, and there is no spin–orbit coupling. Such an energy holds a constant of the PAW file, so only its shift is given, from a reference in the same supercell. Our own code aligns each cell with the perfect one by its far atoms' core levels, and takes out the potential of a charged defect's images, as Kumagai and Oba's point charges (Phys. Rev. B 89, 195205) in the crystal's calculated static permittivity. Bader charges are from critic2, with the smooth valence density summed in the whole density's basins, so they can differ from all-electron ones. The warm-ups start from neutral atoms' density, which in a charged cell draws a harmless warning from VASP's mixer (BRMIX).", "definitions": "A positive shift is to a higher binding energy. It's that between two peaks of one sample, with one Fermi level, in the limit of few defects. A defect that moves the Fermi level also moves all the peaks together, which isn't counted. A charged defect's own potential is counted, with no screening by free carriers or by a nearby defect of the other sign. The initial-state part is from the Kohn–Sham core level in the ground state, and the screening part is the rest, which is negative where the electrons screen the hole better than at the reference. The final state is the one that an SCF with a closed shell reached, and there are no satellites, widths or intensities. Few atoms lie beside a dilute defect, so a shift doesn't show that its peak could be seen. A small v is a vacancy.", "lab_check": "This method missed its lab check, whose mark was a mean miss of 25%. On 36 shifts of a host's atom with one or two known bonds changed, r²SCAN's mean miss was 0.63 eV, or 56% of the measured shifts' mean size (59% in HSE06 and 52% in PBEsol). Of the 34 that were measured at 0.3 eV or more, it gave 33 the right sign and 1 almost no shift, but it gave the smaller shift of Si–H in silicon the wrong sign. All are lines of O, C, Si, Ge or As, so no metal's line was checked, and none was measured at a lone defect in a bulk crystal. They are of the same bond at a surface, at an interface or in a film, where its strain, screening and charge differ. Our shift was too large in 13 of the 14 where our defect was charged (mostly O–H), and too small in 15 of the 22 where it was neutral. On 6 shifts between two forms of a guest, mostly in heavily doped or implanted samples, r²SCAN's mean miss was 2.55 eV (89%), with every sign right. Most of that miss is from two shifts in SiO₂ between forms of opposite charge, which it made about 2.5 times too large.", "known_error": "In our tests in r²SCAN, a cell about twice as large moved 35 shifts at 16 charged defects by a mean 0.02 eV (1.5% of their mean size) and at most 0.08, and 12 shifts at 6 neutral ones by a mean 0.04 eV (6%) and at most 0.15, at a deep defect in silicon. A cutoff of 600 eV with harder PAW files for the light elements moved 20 shifts by a mean 0.01 eV (0.7%). Like atoms' core levels in the perfect cells differ by up to 0.04 eV, and mostly by under 0.01, so a shift of under 0.1 eV means little. Searching 61 defects again, with three times the random moves, found a lower state at 7 of their 183 stable charges (4%).", "notes": ["In our tests on a few gas molecules, the frozen core of this PAW file for Si made Si 2p shifts about 10% larger than all-electron ΔSCF's in PySCF with bonds to F or Cl, and about 20% with bonds to O."], "lines": [{"line": "Si 2p", "atom": "Si1", "which": "the defect's own Si", "neighbours_in_r²SCAN": "4 O at 1.62 to 1.68 Å", "Bader_charge_in_r²SCAN_e": 3.19, "against": "the line of Si_Zn(+2) in the same crystal", "shift_eV": {"r²SCAN": -0.9, "HSE06": -0.93, "PBEsol": -0.87}, "agreement_between_methods": "The three methods agree on the sign. They span 0.06 eV, or 7% of their mean size.", "parts_in_r²SCAN_eV": {"initial_state": -0.93, "screening": 0.03}, "alignment_and_images_included_in_r²SCAN_eV": -0.79, "reference_sites_in_r²SCAN": [{"neighbours": "4 O at 1.66 to 1.67 Å", "Bader_charge_e": 3.19}]}, {"line": "O 1s", "atom": "O3", "which": "the O whose bonds the defect changes most, or one of several such, which is on or near a site of its own, 1.7 Å from the nearest part of the defect", "neighbours_in_r²SCAN": "1 Si at 1.67 Å and 3 Zn at 2.10 to 2.19 Å", "Bader_charge_in_r²SCAN_e": -1.49, "against": "the line of O in the perfect crystal", "shift_eV": {"r²SCAN": 1.35, "HSE06": 1.44, "PBEsol": 1.21}, "agreement_between_methods": "The three methods agree on the sign. They span 0.23 eV, or 17% of their mean size.", "parts_in_r²SCAN_eV": {"initial_state": 0.98, "screening": 0.37}, "alignment_and_images_included_in_r²SCAN_eV": -0.02, "reference_sites_in_r²SCAN": [{"neighbours": "4 Zn at 1.97 to 1.98 Å", "Bader_charge_e": -1.27}]}, {"line": "O 1s", "atom": "O7", "which": "of the O at and around the defect, the one with the largest initial-state shift, which is on or near a site of its own, 2.1 Å from the nearest part of the defect", "neighbours_in_r²SCAN": "3 Zn at 1.88 to 1.89 Å", "Bader_charge_in_r²SCAN_e": -1.24, "against": "the line of O in the perfect crystal", "shift_eV": {"r²SCAN": -1.26, "HSE06": -1.33, "PBEsol": -1.19}, "agreement_between_methods": "The three methods agree on the sign. They span 0.14 eV, or 11% of their mean size.", "parts_in_r²SCAN_eV": {"initial_state": -1.29, "screening": 0.03}, "alignment_and_images_included_in_r²SCAN_eV": -0.02, "reference_sites_in_r²SCAN": [{"neighbours": "4 Zn at 1.97 to 1.98 Å", "Bader_charge_e": -1.27}]}], "structure_in_r²SCAN": {"shape": "One Si lies on a 4-fold site of Zn, with 4 O at 1.62 to 1.68 Å. A 4-fold site of Zn is empty, 3.28 Å from the Si.", "largest_force_eV_per_Å": 0.03, "triplet_above_the_closed_shell_at_this_structure_and_k_point_eV": 1.93, "nearest_and_most_shifted_atoms": {"columns": "atom, x, y and z (Å from the defect's middle), Bader charge (e), and initial-state shift (eV; O 1s, Si 2p and Zn 2p) from its own site in the perfect crystal, or for one of the defect's own atoms from its reference", "rows": ["Si1 -1.641 0.017 -0.006 +3.19 -0.93", "O2 -0.408 0.886 -0.591 -1.49 +0.21", "O3 -1.625 -1.563 -0.535 -1.49 +0.98", "O4 -1.634 -0.003 1.664 -1.49 +0.99", "O5 -3.055 0.758 -0.519 -1.49 +0.99", "O6 1.659 -2.020 -0.681 -1.23 -1.16", "O7 3.404 1.006 -0.666 -1.24 -1.29", "O8 1.639 -0.029 2.244 -1.24 -1.11", "Zn9 0.054 0.886 -2.551 +1.30 +0.19", "Zn10 0.078 0.940 2.568 +1.27 +0.11", "Zn11 0.111 -2.774 0.030 +1.27 +0.13", "Zn12 3.250 0.908 -2.546 +1.27 -0.40", "Zn13 3.258 0.904 2.561 +1.28 -0.37", "Zn14 1.674 -1.857 -2.563 +1.27 -0.35", "Zn15 1.665 -1.885 2.584 +1.28 -0.34", "Zn16 3.255 -2.779 0.008 +1.27 -0.39", "Zn17 -3.202 2.824 0.002 +1.27 +0.51", "Zn18 -3.236 -2.804 0.006 +1.28 +0.51"]}, "references": {"Si_Zn(+2)": "One Si lies on a 4-fold site of Zn, with 4 O at 1.66 to 1.67 Å."}, "primitive_cell_Å": ["3.2354 0.0000 0.0000", "-1.6177 2.8020 0.0000", "0.0000 0.0000 5.2115"], "supercell_matrix": [[2, 4, -1], [1, -3, -1], [-4, -3, -1]], "nearest_image_Å": 12.4}, "run_times": ["r²SCAN relaxation in VASP, with core levels and a triplet's single point, 2 runs (139 to 140 atoms): 780 to 1,293 s each on 16 vCPUs (Intel Xeon).", "r²SCAN relaxation of the perfect cell in VASP, with core levels (140 atoms): 606 s on 16 vCPUs (AMD EPYC).", "r²SCAN single point in VASP, and its Bader charges in critic2, 3 runs (139 to 140 atoms): 483 to 525 s each on 16 vCPUs (AMD EPYC).", "r²SCAN single points without a core hole and with each, in VASP, from a semilocal warm-up, 3 runs (139 to 140 atoms): 648 to 1,432 s each on 16 vCPUs (AMD EPYC).", "HSE06 single point without a core hole, in VASP, from a semilocal warm-up, 3 runs (139 to 140 atoms): 999 to 1,409 s each on 16 vCPUs (AMD EPYC, Intel Xeon).", "HSE06 single point with a core hole, in VASP, from a semilocal warm-up, 5 runs (139 to 140 atoms): 1,352 to 2,149 s each on 16 vCPUs (AMD EPYC).", "PBEsol single points without a core hole and with each, in VASP, from a semilocal warm-up, 3 runs (139 to 140 atoms): 446 to 512 s each on 16 vCPUs (AMD EPYC).", "PBEsol single point without a core hole, in VASP, from a semilocal warm-up (140 atoms): 241 s on 16 vCPUs (AMD EPYC)."]}